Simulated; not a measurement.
{"formula": "Pd3As2", "space_group": "Ibam", "property": "plasma frequency and Fermi velocity", "method": {"name": "r²SCAN", "program": "The DFT code and BoltzTraP2 26.3.1", "known_error": "In our tests on 28 metals, its plasma frequencies missed the measured ones by 13% in the median and were mostly too high, most of all in the magnets Fe and FeSn, at 1.7 and 2.6 times the measured."}, "notes": ["BoltzTraP2 interpolated the bands from 1455 irreducible k-points. The sums over the Fermi surface are at 300 K, without spin–orbit coupling. The plasma frequency is Drude's, unscreened. All electrons are taken to have one mean free path λ, which isn't calculated. Correlations that make electrons heavier are left out."], "structure": {"cell": {"a": 6.317, "b": 10.271, "c": 5.147}, "sites": [["Pd", "4a", 0, 0, 0.25], ["Pd", "8j", 0.1283, 0.3867, 0], ["As", "8j", 0.2432, 0.148, 0]], "relaxed_in": "r²SCAN", "starting_structure": "a calculated one from the Alexandria database"}, "values": {"plasma_frequency_eV": 4.52, "rms_fermi_velocity_1e5_m_per_s": 5.91, "resistivity_times_mean_free_path_1e-16_ohm_m2": 15.9, "lowest_plasma_frequency_eV": 4.06, "highest_plasma_frequency_eV": 5.07, "resistivity_times_mean_free_path_along_best_axis_1e-16_ohm_m2": 13.2, "resistivity_times_mean_free_path_along_worst_axis_1e-16_ohm_m2": 18.6}, "ground_state": {"method": "r²SCAN", "program": "dft", "energy_above_hull_meV_per_atom": 17, "magnetic_order": "none"}, "notes_on_the_results": {"notes": ["The plasma frequency is 5.07 eV along b, 4.37 along a and 4.06 along c, with a root mean square of 4.52. On their own k-mesh, these sums have 0.37 states per eV and atom at the Fermi level.", "The resistivity times λ is 13.2 × 10⁻¹⁶ Ω m² along b, 16.9 along a and 18.6 along c, with a harmonic mean of 15.9."]}, "run_times": {"this_property": ["r²SCAN single point with band energies (10 atoms, 256 k-points, bands at 84 k-points): 31 s on 4 vCPUs (AMD EPYC).", "r²SCAN single point with band energies, 7 runs (10 atoms, 256 k-points): from 14 s (bands at 210 k-points) to 34 s (bands at 727 k-points) on 16 vCPUs (AMD EPYC), summing to 2.6 min.", "BoltzTraP2, band interpolation and Boltzmann transport, 4 runs (10 atoms): from 6 s (5 bands, 84 irreducible k-points) to 14 s (6 bands, 1,455 irreducible k-points) on 4 vCPUs (AMD EPYC), summing to 37 s.", "Together these used 46 vCPU-minutes."]}}